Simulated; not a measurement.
{"formula": "PtSnS", "space_group": "Pca2_1", "property": "Seebeck coefficient against doping and temperature", "of": {"carriers": "holes"}, "method": {"name": "Boltzmann equation at a constant relaxation time, on r²SCAN's bands with spin–orbit coupling", "program": "The DFT code and BoltzTraP2 26.3.1", "known_error": "In our tests on 18 doped crystals with gaps under 1 eV in r²SCAN, it missed 76 measured coefficients by 24 μV/K in the median, and nine in ten by under 100."}, "notes": ["BoltzTraP2 interpolated the bands from 496 k-points that symmetry leaves distinct, and misses further points near the edges by about 2 meV.", "Each mass is that of one parabolic band with as many holes and the same conductivity or Seebeck coefficient. Those are of the holes alone, and count the undoped crystal's own among them.", "The values without an axis are for grains of all orientations side by side.", "While one sign of carrier conducts, the coefficient depends on how the relaxation time changes with energy, and not on its length. The second set of values has scattering in proportion to the density of states, which in doped crystals missed measurements by more, nearly always falling short, and sometimes had the wrong sign.", "The highest power factor is sought among the dopings of 10¹⁷ to 10²¹ per cm³ that give the coefficient the carriers' own sign, and leave the Fermi level within 0.5 eV of the gap.", "Doping only moves the Fermi level in the static crystal's bands, which is crude at 10²¹ per cm³. Phonon drag and polarons are left out, and whether the crystal can be so doped or so heated isn't calculated."], "caution": "Some of these results are doubtful; see the notes after them.", "values": {"net_doping_per_cm3": [1e+18, 1e+19, 1e+20, 1e+21], "seebeck_coefficient_microvolt_per_K": {"300 K": [579, 383, 205, 68], "600 K": [676, 487, 293, 116], "900 K": [31, 484, 336, 147]}, "seebeck_coefficient_with_scattering_by_density_of_states_microvolt_per_K": {"300 K": [471, 278, 119, 44], "600 K": [550, 405, 218, 74], "900 K": [-321, 283, 273, 103]}, "seebeck_coefficient_by_axis_microvolt_per_K": {"a": {"300 K": [578, 382, 203, 74], "600 K": [677, 494, 301, 132], "900 K": [-106, 473, 352, 167]}, "b": {"300 K": [580, 384, 205, 63], "600 K": [675, 482, 287, 104], "900 K": [234, 496, 325, 132]}, "c": {"300 K": [578, 383, 206, 77], "600 K": [678, 495, 302, 127], "900 K": [-112, 468, 347, 158]}}, "conductivity_over_relaxation_time_1e18_per_ohm_m_s": {"300 K": [0.048, 0.47, 4.6, 38], "600 K": [0.041, 0.4, 4.0, 34], "900 K": [0.14, 0.37, 3.4, 30]}, "conductivity_over_relaxation_time_by_axis_1e18_per_ohm_m_s": {"a": {"300 K": [0.027, 0.27, 2.6, 21], "600 K": [0.024, 0.24, 2.3, 21], "900 K": [0.11, 0.23, 2.1, 20]}, "b": {"300 K": [0.082, 0.81, 7.9, 65], "600 K": [0.069, 0.68, 6.7, 56], "900 K": [0.17, 0.58, 5.5, 47]}, "c": {"300 K": [0.034, 0.34, 3.2, 28], "600 K": [0.03, 0.3, 2.9, 27], "900 K": [0.14, 0.29, 2.6, 24]}}, "undoped_seebeck_coefficient_microvolt_per_K": {"600 K": -245, "900 K": -154}, "undoped_seebeck_coefficient_with_scattering_by_density_of_states_microvolt_per_K": {"600 K": -584, "900 K": -375}, "undoped_seebeck_coefficient_by_axis_microvolt_per_K": {"a": {"600 K": -420, "900 K": -271}, "b": {"600 K": 66, "900 K": 53}, "c": {"600 K": -420, "900 K": -275}}, "undoped_conductivity_over_relaxation_time_1e18_per_ohm_m_s": {"600 K": 0.0063, "900 K": 0.14}, "undoped_conductivity_over_relaxation_time_by_axis_1e18_per_ohm_m_s": {"a": {"600 K": 0.0053, "900 K": 0.12}, "b": {"600 K": 0.0068, "900 K": 0.16}, "c": {"600 K": 0.0067, "900 K": 0.15}}, "undoped_carriers_of_each_sign_per_cm3": {"600 K": 4.9e+16, "900 K": 1.4e+18}, "fermi_level_below_the_valence_band_top_eV": {"300 K": [-0.1, -0.03, 0.04, 0.16], "600 K": [-0.27, -0.15, -0.02, 0.14], "900 K": [-0.41, -0.29, -0.1, 0.11]}, "conductivity_mass_in_electron_masses": {"300 K": [0.59, 0.59, 0.62, 0.74], "600 K": [0.69, 0.7, 0.71, 0.82], "900 K": [0.81, 0.81, 0.82, 0.94]}, "seebeck_mass_in_electron_masses": {"300 K": [1.9, 2.0, 2.2, 2.3], "600 K": [2.2, 2.2, 2.2, 2.2], "900 K": [2.1, 2.1, 2.1, 2.0]}, "highest_power_factor_over_relaxation_time_1e10_W_per_m_K2_s": {"300 K": 24, "600 K": 51, "900 K": 67}, "doping_at_that_power_factor_per_cm3": {"300 K": 4e+20, "600 K": 5e+20, "900 K": 7e+20}, "seebeck_coefficient_at_that_power_factor_microvolt_per_K": {"300 K": 126, "600 K": 163, "900 K": 177}, "gap_of_these_bands_eV": 0.76}, "structure": {"cell": {"a": 6.165, "b": 6.174, "c": 6.144}, "sites": [["Pt", "4a", 0.0072, 0.2359, 0], ["Sn", "4a", 0.1163, 0.6334, 0.1131], ["S", "4a", 0.1196, 0.1277, 0.3787]], "relaxed_in": "r²SCAN", "starting_structure": "a calculated one from the Open Quantum Materials Database"}, "ground_state": {"method": "r²SCAN", "program": "dft", "energy_above_hull_meV_per_atom": 0, "magnetic_order": "none"}, "notes_on_the_results": {"notes": ["The undoped crystal's own electrons and holes change the coefficient by 10 μV/K or more up to 10¹⁹ per cm³ at 900 K, and the second set's often at heavier doping and lower temperature too. Those values hang on the gap, and on giving electrons and holes the same relaxation time. r²SCAN usually makes a gap too narrow. HSE06 gives these bands a gap of 1.03 eV.", "The bands have a gap of 0.76 eV, against a gap of 0.75 eV without spin–orbit coupling.", "Within 0.3 eV of their top, the valence bands have maxima at a point near k = (0, 0.22, 0) (2 valleys, with one spin), at a point near k = (0.33, 0.32, 0) (4 valleys, with one spin, 0.01 eV lower), at a point near k = (0.33, 0.33, 0) (4 valleys, with one spin, 0.04 eV lower), at a point near k = (0, 0.22, 0) (2 valleys, with one spin, 0.06 eV lower) and further off at other points. Here k is in the reciprocal axes of the conventional cell. Valleys with a barrier of under 15 meV between them count as one. Where the coupling parts the spins, a valley that is named for a point may lie beside it.", "The undoped values hang on the gap, and the coefficient above all on the assumption that electrons and holes have the same relaxation time. At 600 K they hold only for a perfect crystal, since a real one's defects can outnumber so few carriers. At 300 K the gap is too wide for the sums to give them.", "The remaining notes are on the crystal's structure and ground state.", "At its size, the gap in r²SCAN is typically 20 to 40% too narrow, by our tests, and can be under half the real one."]}, "run_times": {"this_property": ["r²SCAN+SOC single point with band energies, 5 runs (12 atoms, 96 k-points): from 32 s (bands at 17 k-points) to 2.0 min (bands at 207 k-points) on 16 vCPUs (AMD EPYC), summing to 5.9 min.", "BoltzTraP2, band interpolation and Boltzmann transport (12 atoms, 24 bands, 496 irreducible k-points): 26 s on 4 vCPUs (AMD EPYC).", "BoltzTraP2, band interpolation and search for valleys (12 atoms, 24 bands, 496 irreducible k-points): 18 s on 4 vCPUs (AMD EPYC).", "Together these used 97 vCPU-minutes."]}}